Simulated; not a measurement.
{"formula": "Pt2B", "space_group": "P6_3/mmc", "property": "relaxed structure and ground state", "method": {"name": "vdW-DF3-opt2", "program": "VASP 6.6.1", "in_general": "The crystal is relaxed with density functional theory in VASP, a plane-wave PAW code, using vdW-DF3-opt2, a nonlocal van der Waals functional, with spin. DFT starts from a learned potential's guess (PET-MAD or PET-OMat) where that lies near the starting structure, and from the starting structure too where the guess goes far. A few collinear magnetic orders are tried wherever a moment survives, and the relaxation keeps the starting symmetry unless such an order lowers it. All this is at 0 K, for perfectly ordered crystals, without zero-point energy, spin–orbit coupling or a Hubbard U. VASP gives the energies, forces and stresses, and our own optimiser moves the atoms and the cell, with the stress corrected for the finite cutoff."}, "structure": {"cell": {"a": 2.925, "c": 10.372}, "sites": [["Pt", "4f", "1/3", "2/3", 0.6154], ["B", "2c", "1/3", "2/3", 0.25]], "relaxed_in": "vdW-DF3-opt2", "starting_structure": "a calculated one from the Materials Project", "before_relaxation": {"space_group": "P6_3/mmc", "cell": {"a": 2.928, "c": 10.357}, "sites": [["Pt", "4f", "1/3", "2/3", 0.6162], ["B", "2c", "1/3", "2/3", 0.25]]}}, "values": {"volume_Å3_per_atom": 12.81, "density_g_per_cm3": 17.33, "formation_energy_eV_per_atom": -0.17, "band_gap_eV": 0.0, "magnetic_order": "none"}, "notes_on_the_results": {"notes": ["Relaxed Pt₂B: space group P6_3/mmc, 6 atoms in the primitive cell, 12.81 Å³ per atom, 17.33 g/cm³", "Neighbours: Pt has 3 B at 2.19 Å and 10 Pt (1 at 2.79, 6 at 2.92 and 3 at 2.93 Å). B has 6 Pt at 2.19 Å [BPt₆ trigonal prism].", "Formation energy: −0.170 eV per atom, from fcc Pt (space group Fm-3m) and α-rhombohedral B (space group R-3m).", "Magnetism: no moments. No lower state came from starting with parallel spins.", "Band gap (vdW-DF3-opt2): none, so it is a metal. The density of states at the Fermi level, averaged over about 0.1 eV, is 0.65 per eV per atom."], "on_the_method": {"caveats": ["This is the hexagonal structure that was first published. A later study finds Pt₂B to be monoclinic."]}}, "run_times": {"this_calculation": ["VASP, vdW-DF3-opt2 single point, 4 runs (6 atoms): from 22 s (363 k-points, light settings) to 44 s (784 k-points) on 16 vCPUs, summing to 2.2 min.", "The learned potential PET-OMat, finite-difference Hessian to precondition DFT's relaxation, 2 runs (6 atoms): 10 s each on 4 vCPUs (AMD EPYC).", "VASP, vdW-DF3-opt2 relaxation, 2 runs (6 atoms, 4 steps): 98 s (300 k-points) and 2.3 min (784 k-points) on 16 vCPUs.", "VASP, vdW-DF3-opt2 single point with band energies (6 atoms, 676 k-points, bands at 125 k-points): 64 s on 16 vCPUs (Intel Xeon).", "Together these used 1.9 vCPU-hours."]}}